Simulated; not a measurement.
{"formula": "SrMgNi4", "space_group": "F-43m", "property": "optical response and colour of a metal", "method": {"name": "r²SCAN", "program": "dft", "known_error": "In our tests on 21 metals, its reflectance near 633 nm missed the measured one by 4 percentage points in the median, but by 19 to 28 in copper, TiN and AuAl₂, and in an earlier test by 38 in VN."}, "notes": ["The spectrum is that of independent particles, without local fields or spin–orbit coupling. The free electrons' damping isn't calculated, but taken as 0.1 eV. The transitions between bands are smeared by 0.1 eV, and their lifetimes, which would smooth peaks and dips, are left out.", "A reflectance is a flat surface's at normal incidence, and the colour is that of its mirror reflection in daylight. They and ε are means over polarisations. The film is free-standing and has that mean ε, and the sunlight is AM1.5G. The sphere is far smaller than the wavelength, and a value for a range is a mean over photon energy.", "These are the figures of the magnetic order that is given, and can change much with that order. The plasma energy and colour can be far off if the moments are false.", "The lowest plasmon is taken as the first energy at which ε₁ rises through zero with an ε₂ under 2, or under 5 if that zero is sharp. The strongest peak of energy loss can lie far higher. Over 8 eV ε₁ often grazes zero, so the plasmon can be many eV wide, and another zero could have counted. Its energy hasn't been tested against measurement."], "caution": "The crystal's structure or ground state is in some doubt; see the notes after the results.", "values": {"unscreened_plasma_energy_of_free_electrons_eV": 3.1, "lowest_plasmon_eV": 8.9, "interband_onset_eV": null, "reflectance_percent": {"450 nm": 48, "550 nm": 60, "633 nm": 62, "650 nm": 63}, "permittivity_at_633_nm": {"ε1": -8.1, "ε2": 17}, "interband_ε2": {"0.5 eV": 79, "0.75 eV": 51, "1 eV": 47, "1.25 eV": 32, "1.5 eV": 27, "2 eV": 17, "3 eV": 8.7, "5 eV": 5.6}, "plasmonic_quality_−ε1/ε2_at_633_nm": 0.47, "colour_CIELAB": {"L*": 82, "a*": -1, "b*": 11, "C*": 11}, "sunlight_absorbed_by_an_opaque_piece_percent": 38, "daylight_through_a_10_nm_film_percent": 31, "absorption_of_a_small_sphere_in_water_um2_per_um3": {"400 to 700 nm": 23, "700 to 1350 nm": 4.8}, "mean_interband_ε2_from_800_to_2500_nm": 44}, "structure": {"cell": {"a": 7.09}, "sites": [["Sr", "4a", 0, 0, 0], ["Mg", "4c", 0.25, 0.25, 0.25], ["Ni", "16e", 0.6235, 0.6235, 0.6235]], "relaxed_in": "r²SCAN", "starting_structure": "a calculated one from the Alexandria database"}, "ground_state": {"method": "r²SCAN", "program": "dft", "energy_above_hull_meV_per_atom": 121, "magnetic_order": "ferromagnetic"}, "notes_on_the_results": {"notes": ["The mean ε₁ first rises through zero at 4.13 eV, but with an ε₂ of 6.5 that is too damped to count as a plasmon. The lowest zero that is sharp, or has little loss, is the plasmon at 8.90 eV.", "Up to 8 eV, the mean ε₂ of the transitions between bands has a local peak of 8.6 at 4.4 eV. It is already over 1 at 0.3 eV, the lowest energy that is looked at, so no onset is given. A clear window, in which it stays under 1 just above the plasmon, is looked for only where the plasmon lies under 5 eV.", "Between 0.5 and 5 eV, a small sphere of it in water absorbs with its most prominent peak at 3.90 eV, where its cross-section for each volume is 61 μm² per μm³ and ε is −1.6 + 6.2i. By 5 eV that cross-section has risen further, to 77. The sphere's plasmon needs ε₁ near −3.5 and a small ε₂.", "The remaining notes are on the crystal's structure and ground state.", "DFT often gives a metal weak moments that the real one lacks, so this one's may not be real."]}, "run_times": {"this_property": ["r²SCAN single point with independent-particle optics (6 atoms, 1,024 k-points, 101 bands, k·p interpolation between the k-points, spin-polarised): 2.0 min on 4 vCPUs (Intel Xeon)."]}}